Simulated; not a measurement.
{"material": "MoSSe on PdS₂", "family": "stacked monolayers of transition-metal dichalcogenides", "design": {"first": "PdS2", "second": "MoSSe"}, "what": "The band offsets of one monolayer on another. The barrier for an electron is the second sheet's conduction edge less the first's, and for a hole the first's valence edge less the second's. Where a sheet's two faces are of different elements, the one named last faces the other sheet. A polar sheet's free structure may be given either way up. No sheet's stability was tested. Structures are Cartesian, in Å.", "method": "Each free sheet is relaxed in r²SCAN+rVV10 within its structure type, after a rough relaxation in PBEsol. Its band edges against the vacuum are HSE06's, with r²SCAN's shift by spin–orbit coupling. A slightly strained common cell, relaxed in r²SCAN+rVV10, adds the dipole that joining makes. It stands for a twisted or incommensurate stack, on which the spacing and binding depend. The sheets' mixing of states and screening of each other are left out, as are excitons, and an alloy is one ordered cell. All is in VASP, without spin polarisation.", "check_against_measurements": {"summary": "Five measured barriers for electrons, all between dichalcogenides of Mo, W or Pt, were missed by 0.07 eV on average, and the difference between two that share a sheet by 0.13 eV, against 0.29 for predicting no change. Three are differences of excitons' energies that neglect their binding, so are probably too small (Baranowski 2017, Catanzaro 2023, Zhao 2024), one is converted from a valence offset (Li 2021, with Goryca 2019's gaps), and the only one from tunnelling spectra was missed by 0.26 eV (Zhang 2025). No polar sheet, no sheet of Zr, Hf or Pd, and no gap or binding energy was checked.", "properties": {"barrier for electrons": {"bar": "missed, with only five measured junctions and four independent changes, where it asks for six of each (their error in a change was 0.13 eV, against 0.29 for predicting none)", "least_change_taken_as_resolved": "0.3 eV"}}, "failed": {"barrier for holes": "an error in a change of 1.12 eV, against a bar of 0.35 and 1.07 for predicting no change, mostly through three doubtful measurements among nine"}}, "first": {"name": "PdS2", "formula": "PdS2", "structure_type": "pentagons, like PdSe₂", "edges_against_the_facing_vacuum_eV": {"r2SCAN": {"valence": -5.717, "conduction": -4.298}, "HSE06": {"valence": -6.219, "conduction": -3.982}, "HSE06_with_spin_orbit_shift": {"valence": -6.212, "conduction": -3.998}}, "edges_in_this_cell's_zone": ["0.41 Å⁻¹ from Γ", "0.81 Å⁻¹ from Γ"], "gap_eV": 2.214, "least_direct_gap_eV": 2.674, "vacuum_rise_from_far_to_facing_side_eV": -0.0, "before_relaxing": {"symbols": ["Pd", "Pd", "S", "S", "S", "S"], "cell": [[5.4168, 0.0, 0.0], [0.0, 5.5388, 0.0], [0.0, 0.0, 15.3176]], "positions": [[0.0, 0.0, 7.6588], [2.7084, 2.7694, 7.6588], [2.112552, -0.636962, 7.0], [-2.112552, 0.636962, 8.3176], [0.595848, 2.132438, 7.0], [-0.595848, -2.132438, 8.3176]]}, "relaxed": {"symbols": ["Pd", "Pd", "S", "S", "S", "S"], "cell": [[5.40475, 0.0, 0.0], [0.0, 5.522563, 0.0], [0.0, 0.0, 15.2937]], "positions": [[0.0, 0.0, 7.64685], [2.702375, 2.761282, 7.64685], [2.150235, 4.914822, 7.0], [3.254515, 0.607741, 8.2937], [0.55214, 2.15354, 7.0], [4.85261, 3.369023, 8.2937]]}}, "second": {"name": "MoSSe", "formula": "MoSeS", "structure_type": "trigonal prisms, like MoS₂", "edges_against_the_facing_vacuum_eV": {"r2SCAN": {"valence": -5.475, "conduction": -3.816}, "HSE06": {"valence": -5.696, "conduction": -3.662}, "HSE06_with_spin_orbit_shift": {"valence": -5.606, "conduction": -3.668}}, "edges_in_this_cell's_zone": ["K", "K"], "gap_eV": 1.938, "least_direct_gap_eV": 1.938, "vacuum_rise_from_far_to_facing_side_eV": -0.748, "before_relaxing": {"symbols": ["S", "Mo", "Se"], "cell": [[3.1571, 0.0, 0.0], [-1.57855, 2.734129, 0.0], [0.0, 0.0, 17.374148]], "positions": [[-0.0, 1.822753, 7.0], [0.0, 0.0, 8.576602], [-0.0, 1.822753, 10.374148]]}, "relaxed": {"symbols": ["S", "Mo", "Se"], "cell": [[3.239897, 0.0, 0.0], [-1.619949, 2.805833, 0.0], [0.0, 0.0, 17.215508]], "positions": [[-0.0, 1.870555, 7.0], [-0.0, 0.0, 8.522285], [-0.0, 1.870555, 10.215508]]}}, "alignment": "type II, with electrons in PdS₂ and holes in MoSSe, 1.60 eV apart", "barriers_from_first_into_second_eV": {"electron": 0.337, "hole": -0.613}, "stack": {"principal_strains": [[0.0209, -0.0194], [0.0205, -0.0197]], "spacing_A": 3.322, "rigid_binding_meV_per_A2": 16.8, "rise_of_second_sheet_by_the_dipole_eV": 0.007, "before_relaxing": {"symbols": ["Pd", "Pd", "S", "S", "S", "S", "Pd", "Pd", "S", "S", "S", "S", "Pd", "Pd", "S", "S", "S", "S", "Pd", "Pd", "S", "S", "S", "S", "Pd", "Pd", "S", "S", "S", "S", "Pd", "Pd", "S", "S", "S", "S", "Pd", "Pd", "S", "S", "S", "S", "S", "Mo", "Se", "S", "Mo", "Se", "S", "Mo", "Se", "S", "Mo", "Se", "S", "Mo", "Se", "S", "Mo", "Se", "S", "Mo", "Se", "S", "Mo", "Se", "S", "Mo", "Se", "S", "Mo", "Se", "S", "Mo", "Se", "S", "Mo", "Se", "S", "Mo", "Se", "S", "Mo", "Se", "S", "Mo", "Se", "S", "Mo", "Se", "S", "Mo", "Se", "S", "Mo", "Se", "S", "Mo", "Se", "S", "Mo", "Se", "S", "Mo", "Se", "S", "Mo", "Se", "S", "Mo", "Se"], "cell": [[11.912265, 0.0, 0.0], [2.489693, 17.560002, 0.0], [0.0, 0.0, 21.848208]], "positions": [[11.988865, 12.542859, 7.64685], [8.407525, 11.288572, 7.64685], [7.951742, 9.075851, 7.0], [8.863309, 13.501295, 8.2937], [10.562663, 10.84268, 7.0], [6.252388, 11.734466, 8.2937], [9.575772, 7.525715, 7.64685], [5.994432, 6.271429, 7.64685], [5.538649, 4.058707, 7.0], [6.450216, 8.484151, 8.2937], [8.14957, 5.825536, 7.0], [3.839295, 6.717322, 8.2937], [7.162679, 2.508572, 7.64685], [3.581339, 1.254285, 7.64685], [5.615249, 16.601566, 7.0], [4.037123, 3.467008, 8.2937], [5.736477, 0.808393, 7.0], [1.426202, 1.700179, 8.2937], [7.239279, 15.05143, 7.64685], [3.657939, 13.797144, 7.64685], [3.202156, 11.584423, 7.0], [4.113723, 16.009866, 8.2937], [5.813077, 13.351252, 7.0], [13.415068, 14.243037, 8.2937], [4.826186, 10.034287, 7.64685], [1.244846, 8.780001, 7.64685], [12.701328, 6.567279, 7.0], [1.70063, 10.992723, 8.2937], [3.399984, 8.334108, 7.0], [11.001975, 9.225894, 8.2937], [2.413093, 5.017143, 7.64685], [10.744018, 3.762857, 7.64685], [10.288235, 1.550136, 7.0], [11.199802, 5.97558, 8.2937], [0.986891, 3.316965, 7.0], [8.588882, 4.20875, 8.2937], [0.0, 0.0, 7.64685], [10.820618, 16.305716, 7.64685], [10.364835, 14.092994, 7.0], [8.786709, 0.958436, 8.2937], [12.975756, 15.859823, 7.0], [8.665481, 16.751609, 8.2937], [11.934151, 15.185075, 14.848208], [11.496163, 16.966524, 13.325923], [11.934151, 15.185075, 11.6327], [2.286766, 12.894639, 14.848208], [13.761044, 14.676089, 13.325923], [2.286766, 12.894639, 11.6327], [8.718356, 14.421596, 14.848208], [8.280368, 16.203045, 13.325923], [8.718356, 14.421596, 11.6327], [10.983237, 12.131161, 14.848208], [10.545249, 13.91261, 13.325923], [10.983237, 12.131161, 11.6327], [13.248117, 9.840726, 14.848208], [12.810129, 11.622175, 13.325923], [13.248117, 9.840726, 11.6327], [5.502561, 13.658118, 14.848208], [5.064573, 15.439567, 13.325923], [5.502561, 13.658118, 11.6327], [7.767442, 11.367683, 14.848208], [7.329454, 13.149132, 13.325923], [7.767442, 11.367683, 11.6327], [10.032322, 9.077248, 14.848208], [9.594334, 10.858697, 13.325923], [10.032322, 9.077248, 11.6327], [12.297202, 6.786813, 14.848208], [11.859214, 8.568262, 13.325923], [12.297202, 6.786813, 11.6327], [4.551647, 10.604204, 14.848208], [4.113659, 12.385654, 13.325923], [4.551647, 10.604204, 11.6327], [6.816527, 8.313769, 14.848208], [6.378539, 10.095219, 13.325923], [6.816527, 8.313769, 11.6327], [9.081407, 6.023334, 14.848208], [8.643419, 7.804784, 13.325923], [9.081407, 6.023334, 11.6327], [11.346288, 3.732899, 14.848208], [10.9083, 5.514348, 13.325923], [11.346288, 3.732899, 11.6327], [3.600732, 7.550291, 14.848208], [3.162744, 9.33174, 13.325923], [3.600732, 7.550291, 11.6327], [5.865612, 5.259856, 14.848208], [5.427624, 7.041305, 13.325923], [5.865612, 5.259856, 11.6327], [8.130493, 2.969421, 14.848208], [7.692505, 4.75087, 13.325923], [8.130493, 2.969421, 11.6327], [10.395373, 0.678986, 14.848208], [9.957385, 2.460435, 13.325923], [10.395373, 0.678986, 11.6327], [2.649817, 4.496378, 14.848208], [2.211829, 6.277827, 13.325923], [2.649817, 4.496378, 11.6327], [4.914698, 2.205943, 14.848208], [4.47671, 3.987392, 13.325923], [4.914698, 2.205943, 11.6327], [9.669271, 17.47551, 14.848208], [6.74159, 1.696957, 13.325923], [9.669271, 17.47551, 11.6327], [1.698903, 1.442464, 14.848208], [1.260915, 3.223913, 13.325923], [1.698903, 1.442464, 11.6327], [6.453476, 16.712031, 14.848208], [3.525795, 0.933478, 13.325923], [6.453476, 16.712031, 11.6327], [3.237681, 15.948553, 14.848208], [0.31, 0.17, 13.325923], [3.237681, 15.948553, 11.6327]]}, "relaxed": {"symbols": ["Pd", "Pd", "S", "S", "S", "S", "Pd", "Pd", "S", "S", "S", "S", "Pd", "Pd", "S", "S", "S", "S", "Pd", "Pd", "S", "S", "S", "S", "Pd", "Pd", "S", "S", "S", "S", "Pd", "Pd", "S", "S", "S", "S", "Pd", "Pd", "S", "S", "S", "S", "S", "Mo", "Se", "S", "Mo", "Se", "S", "Mo", "Se", "S", "Mo", "Se", "S", "Mo", "Se", "S", "Mo", "Se", "S", "Mo", "Se", "S", "Mo", "Se", "S", "Mo", "Se", "S", "Mo", "Se", "S", "Mo", "Se", "S", "Mo", "Se", "S", "Mo", "Se", "S", "Mo", "Se", "S", "Mo", "Se", "S", "Mo", "Se", "S", "Mo", "Se", "S", "Mo", "Se", "S", "Mo", "Se", "S", "Mo", "Se", "S", "Mo", "Se", "S", "Mo", "Se", "S", "Mo", "Se"], "cell": [[11.912265, 0.0, 0.0], [2.489693, 17.560002, 0.0], [0.0, 0.0, 21.862112]], "positions": [[11.985733, 12.545658, 7.692751], [8.410259, 11.282504, 7.68286], [7.970933, 9.085278, 7.020039], [8.855568, 13.485182, 8.303426], [10.57748, 10.838012, 7.01431], [6.23622, 11.745857, 8.327762], [9.573673, 7.525943, 7.687466], [6.000157, 6.264516, 7.678157], [5.551926, 4.062089, 7.033507], [6.437919, 8.478929, 8.283082], [8.167729, 5.816746, 7.020887], [3.831095, 6.715782, 8.305755], [7.156901, 2.506733, 7.690757], [3.580995, 1.254312, 7.689196], [5.630539, 16.613045, 7.022182], [4.027462, 3.462674, 8.31667], [5.745955, 0.799222, 7.0252], [1.40314, 1.724511, 8.312998], [7.236283, 15.047588, 7.682113], [3.662733, 13.796168, 7.691094], [3.21163, 11.597545, 7.031138], [4.120399, 16.007591, 8.315122], [5.824996, 13.341308, 7.021101], [13.405388, 14.257947, 8.339342], [4.819206, 10.034474, 7.681975], [13.162537, 8.775795, 7.68782], [12.710228, 6.574894, 7.039493], [1.695168, 10.988233, 8.314716], [3.412466, 8.324711, 7.019467], [10.99553, 9.240068, 8.315765], [2.406561, 5.012346, 7.67914], [10.740519, 3.759348, 7.688942], [10.294627, 1.554556, 7.040559], [11.184642, 5.964097, 8.317553], [0.992473, 3.313433, 7.0], [8.569781, 4.222636, 8.3352], [-0.003155, 0.000534, 7.6914], [10.821361, 16.301111, 7.692971], [10.379489, 14.100941, 7.030295], [8.772523, 0.9475, 8.323473], [12.991405, 15.850296, 7.028104], [8.645522, 16.756227, 8.326437], [11.931902, 15.178968, 14.853214], [11.495821, 16.975534, 13.333462], [11.929564, 15.184807, 11.631971], [2.288937, 12.887682, 14.849897], [13.751238, 14.68166, 13.331767], [2.288378, 12.890987, 11.633664], [8.719608, 14.418825, 14.85229], [8.276132, 16.217147, 13.335226], [8.718028, 14.429776, 11.64649], [10.986646, 12.127325, 14.850466], [10.541374, 13.920868, 13.328447], [10.984352, 12.125985, 11.626052], [13.245575, 9.841524, 14.857719], [12.804866, 11.630485, 13.327119], [13.245631, 9.829465, 11.644896], [5.501787, 13.654969, 14.849088], [5.059992, 15.44772, 13.32791], [5.502678, 13.659529, 11.626464], [7.770261, 11.366747, 14.853045], [7.323425, 13.159334, 13.32768], [7.773696, 11.360639, 11.637552], [10.032379, 9.074327, 14.862112], [9.591422, 10.867305, 13.333199], [10.023399, 9.066585, 11.651522], [12.298856, 6.779033, 14.854326], [11.852976, 8.576109, 13.338991], [12.307585, 6.79118, 11.639008], [4.556067, 10.605674, 14.854757], [4.111618, 12.39498, 13.325345], [4.550845, 10.596372, 11.632923], [6.813882, 8.310405, 14.861876], [6.37409, 10.105518, 13.33455], [6.822949, 8.305326, 11.661429], [9.087783, 6.01137, 14.853404], [8.640208, 7.809497, 13.346667], [9.083518, 6.026637, 11.633236], [11.347468, 3.730945, 14.848554], [10.907234, 5.522878, 13.323853], [11.34959, 3.727106, 11.626736], [3.599915, 7.546596, 14.860787], [3.157576, 9.345219, 13.341451], [3.600538, 7.558276, 11.653786], [5.868354, 5.250497, 14.849188], [5.422154, 7.047174, 13.337906], [5.86692, 5.258023, 11.625152], [8.135854, 2.967443, 14.852763], [7.690295, 4.758942, 13.32541], [8.131214, 2.960275, 11.639521], [10.395414, 0.676583, 14.857111], [9.956373, 2.467877, 13.328137], [10.407386, 0.67161, 11.637222], [2.655803, 4.489077, 14.850606], [2.209823, 6.286689, 13.335477], [2.648561, 4.493943, 11.632085], [4.91738, 2.204383, 14.854703], [4.474357, 3.993702, 13.323682], [4.921167, 2.193785, 11.637918], [9.675508, 17.472024, 14.857523], [6.740318, 1.705918, 13.33756], [9.677894, 17.47666, 11.645899], [1.701693, 1.440076, 14.859296], [1.257011, 3.232586, 13.33082], [1.705836, 1.428099, 11.658879], [6.454745, 16.70397, 14.855111], [3.526607, 0.938474, 13.338355], [6.454205, 16.710628, 11.63109], [3.239189, 15.937663, 14.856123], [0.305034, 0.175536, 13.343141], [3.227094, 15.94417, 11.646575]]}}, "run_times": ["r²SCAN+rVV10 relaxation of a free sheet in VASP, on 6×6 k-points (6 atoms): 737 s on 16 vCPUs (Intel Xeon).", "r²SCAN and HSE06 bands of a free sheet in VASP, on 10×8 k-points (6 atoms): 448 s on 16 vCPUs (Intel Xeon).", "r²SCAN bands of a free sheet with spin–orbit coupling in VASP, on 20×16 k-points (6 atoms): 824 s on 16 vCPUs (Intel Xeon).", "r²SCAN+rVV10 relaxation of a free sheet in VASP, on 10×10 k-points (3 atoms): 259 s on 16 vCPUs (AMD EPYC).", "r²SCAN and HSE06 bands of a free sheet in VASP, on 18×18 k-points (3 atoms): 279 s on 16 vCPUs (Intel Xeon).", "r²SCAN bands of a free sheet with spin–orbit coupling in VASP, on 36×36 k-points (3 atoms): 435 s on 16 vCPUs (Intel Xeon).", "r²SCAN+rVV10 search for the stack's spacing in VASP, on 2×2 k-points (111 atoms): 953 s on 60 vCPUs (Intel Xeon).", "r²SCAN+rVV10 relaxation of the stack in VASP, on 2×2 k-points (111 atoms): 2,295 s on 60 vCPUs (Intel Xeon).", "r²SCAN+rVV10 energy and dipole of the stack in VASP, on 2×2 k-points (111 atoms): 1,124 s on 60 vCPUs (Intel Xeon).", "r²SCAN+rVV10 energy and dipole of the stack's lower sheet in VASP, on 2×2 k-points (42 atoms): 572 s on 60 vCPUs (AMD EPYC).", "r²SCAN+rVV10 energy and dipole of the stack's upper sheet in VASP, on 2×2 k-points (69 atoms): 870 s on 60 vCPUs (Intel Xeon)."]}